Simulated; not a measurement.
{"formula": "Na4I3Br", "space_group": "P2/c", "property": "orbital make-up of the electronic states", "method": {"name": "r²SCAN+rVV10, with Löwdin's projections of the states", "program": "our DFT code", "known_error": "In our tests on 61 crystals, our DFT code and VASP agreed within 0.05 eV on a centre and 1 point on a share nine times in ten, but another choice of orbitals often changes a share by 10 to 60% of itself, and typically moves a centre by 0.1 eV, or by 0.3 for an early metal's d and 0.7 for a metal's p."}, "notes": ["Our DFT code projects the states on free atoms' orbitals, made orthogonal by Löwdin's method, and our own script averages over energy, so counts and shares are approximate.", "A shell's centre is the mean energy of the middle 80% of its filled states, over all its element's atoms, and its marks are the means around their 10% and 90% points. Its count includes its share of the bonds, so a formally empty shell has one too.", "Energies are from the valence-band top, and states are counted down to −17 eV. A shell may have gaps between its marks, so its centre is a mean and needn't be a level. Weight in a distant band can pull a mark far out, and the centre too.", "The shares of the highest filled and the lowest empty state are means over any states that are degenerate with them. Those within 0.3 eV can differ, since a flatter band nearby can outweigh that state.", "These states are calculated without spin–orbit coupling, which would split Br 4p and I 5p.", "The remaining notes are on the crystal's structure and ground state.", "The gap of a halide in r²SCAN+rVV10 is typically 25 to 35% too narrow, by our tests.", "With spin–orbit coupling a gap in r²SCAN+rVV10 is usually too narrow, so it needn't be nearer the real one than the gap without."], "caution": "Some of these results are doubtful; see the notes after them.", "structure": {"cell": {"a": 7.691, "b": 8.888, "c": 7.69, "beta": 109.51}, "sites": [["Na", "4g", 0.2547, 0.134, 0.0092], ["Na", "4g", 0.2652, 0.3831, 0.497], ["I", "2e", 0, 0.1267, 0.25], ["I", "2e", 0, 0.6231, 0.25], ["I", "2f", 0.5, 0.873, 0.25], ["Br", "2f", 0.5, 0.3781, 0.25]], "relaxed_in": "r²SCAN+rVV10", "starting_structure": "a calculated one from the Alexandria database"}, "values": {"filled_shells": {"I 5p": {"electrons_per_atom": 5.7, "centre_eV": -1.02, "lower_mark_eV": -2.1, "upper_mark_eV": -0.3}, "Br 4p": {"electrons_per_atom": 5.7, "centre_eV": -1.69, "lower_mark_eV": -2.3, "upper_mark_eV": -0.9}}, "shares_within_0.3_eV_of_the_valence_band_top_percent": {"I 5p": 97, "Br 4p": 2, "the rest": 1}, "shares_within_0.3_eV_of_the_conduction_band_bottom_percent": {"I 5p": 3, "Br 4p": 1, "the rest": 97}, "shares_of_the_highest_filled_state_percent": {"I 5p": 98, "Br 4p": 1}, "shares_of_the_lowest_empty_state_percent": {"the rest": 100}}, "ground_state": {"method": "r²SCAN+rVV10", "program": "our DFT code", "energy_above_hull_meV_per_atom": 9, "magnetic_order": "none"}, "notes_on_the_results": {"notes": ["The rest of the states lies in shells that aren't named, such as most elements' outer s, or in no orbital, as between the atoms. At the conduction-band bottom it is so large that the named shells are a poor description. Most metals' empty p shells aren't projected on, so their neighbours' counts and shares take in part of that weight."]}, "run_times": {"this_property": ["Our DFT code, r²SCAN+rVV10 single point with density of states (16 atoms, 48 k-points, 448-point k-mesh for the density of states): 61 s on 16 vCPUs (Intel Xeon)."]}}